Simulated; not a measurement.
{"formula": "W2Se3S", "space_group": "P-6m2", "property": "orbital make-up of the electronic states", "method": {"name": "r²SCAN+rVV10, with Löwdin's projections of the states", "program": "our DFT code", "known_error": "In our tests on 61 crystals, our DFT code and VASP agreed within 0.05 eV on a centre and 1 point on a share nine times in ten, but another choice of orbitals often changes a share by 10 to 60% of itself, and typically moves a centre by 0.1 eV, or by 0.3 for an early metal's d and 0.7 for a metal's p."}, "notes": ["Our DFT code projects the states on free atoms' orbitals, made orthogonal by Löwdin's method, and our own script averages over energy, so counts and shares are approximate.", "A shell's centre is the mean energy of the middle 80% of its filled states, over all its element's atoms, and its marks are the means around their 10% and 90% points. Its count includes its share of the bonds, so a formally empty shell has one too.", "Energies are from the valence-band top, and states are counted down to −17 eV. A shell may have gaps between its marks, so its centre is a mean and needn't be a level. Weight in a distant band can pull a mark far out, and the centre too.", "The shares of the highest filled and the lowest empty state are means over any states that are degenerate with them. Those within 0.3 eV can differ, since a flatter band nearby can outweigh that state.", "The rest of the states lies in shells that aren't named, such as most elements' outer s, or in no orbital, as between the atoms. Most metals' empty p shells aren't projected on, so their neighbours' counts and shares take in part of that weight.", "These states are calculated without spin–orbit coupling, which would split Se 4p and W 5d."], "caution": "The crystal's structure or ground state is in some doubt; see the notes after the results.", "structure": {"cell": {"a": 3.265, "c": 25.983}, "sites": [["W", "1a", 0, 0, 0], ["W", "1b", 0, 0, 0.5], ["W", "2h", "1/3", "2/3", 0.2543], ["Se", "2g", 0, 0, 0.1897], ["Se", "2g", 0, 0, 0.3188], ["Se", "2h", "1/3", "2/3", 0.0646], ["S", "2h", "1/3", "2/3", 0.441]], "relaxed_in": "r²SCAN+rVV10", "starting_structure": "a calculated one from the Alexandria database"}, "values": {"filled_shells": {"W 5d": {"electrons_per_atom": 5.0, "centre_eV": -3.38, "lower_mark_eV": null, "upper_mark_eV": -0.9}, "Se 4p": {"electrons_per_atom": 4.2, "centre_eV": -3.7, "lower_mark_eV": -6.2, "upper_mark_eV": -1.4}, "S 3p": {"electrons_per_atom": 4.3, "centre_eV": -4.43, "lower_mark_eV": -6.8, "upper_mark_eV": -2.3}}, "shares_within_0.3_eV_of_the_valence_band_top_percent": {"W 5d": 68, "Se 4p": 22, "S 3p": 4, "the rest": 6}, "shares_within_0.3_eV_of_the_conduction_band_bottom_percent": {"W 5d": 83, "S 3p": 7, "the rest": 10}, "shares_of_the_highest_filled_state_percent": {"W 5d": 65, "Se 4p": 20, "S 3p": 7, "the rest": 8}, "shares_of_the_lowest_empty_state_percent": {"W 5d": 83, "S 3p": 5, "the rest": 11}}, "ground_state": {"method": "r²SCAN+rVV10", "program": "our DFT code", "energy_above_hull_meV_per_atom": 10, "magnetic_order": "none"}, "notes_on_the_results": {"notes": ["Part of W 5d lies far down, among the s bands, which pull its lower mark down to −8.6 eV, so that isn't given as a value.", "The remaining notes are on the crystal's structure and ground state.", "At its size, the gap in r²SCAN+rVV10 is typically 20 to 40% too narrow, by our tests, and can be under half the real one."]}, "run_times": {"this_property": ["Our DFT code, r²SCAN+rVV10 single point with density of states (12 atoms, 300 k-points, 1,200-point k-mesh for the density of states): 30 s on 16 vCPUs (AMD EPYC)."]}}